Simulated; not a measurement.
{"formula": "La3Pt2Al9", "space_group": "Immm", "property": "plasma frequency and Fermi velocity", "method": {"name": "r²SCAN", "program": "The DFT code and BoltzTraP2 26.3.1", "known_error": "In our tests on 28 metals, its plasma frequencies missed the measured ones by 13% in the median and were mostly too high, most of all in the magnets Fe and FeSn, at 1.7 and 2.6 times the measured."}, "notes": ["BoltzTraP2 interpolated the bands from 335 irreducible k-points. The sums over the Fermi surface are at 300 K, without spin–orbit coupling. The plasma frequency is Drude's, unscreened. All electrons are taken to have one mean free path λ, which isn't calculated. Correlations that make electrons heavier are left out."], "values": {"plasma_frequency_eV": 3.13, "rms_fermi_velocity_1e5_m_per_s": 4.45, "resistivity_times_mean_free_path_1e-16_ohm_m2": 23.9, "lowest_plasma_frequency_eV": 2.39, "highest_plasma_frequency_eV": 3.45, "resistivity_times_mean_free_path_along_best_axis_1e-16_ohm_m2": 19.7, "resistivity_times_mean_free_path_along_worst_axis_1e-16_ohm_m2": 36.1}, "structure": {"cell": {"a": 4.389, "b": 10.274, "c": 12.673}, "sites": [["La", "2a", 0, 0, 0], ["La", "4i", 0, 0, 0.3142], ["Pt", "4h", 0, 0.2228, 0.5], ["Al", "2d", 0.5, 0, 0.5], ["Al", "8l", 0, 0.2803, 0.1195], ["Al", "8l", 0, 0.3628, 0.3354]], "relaxed_in": "r²SCAN", "starting_structure": "a calculated one from the Alexandria database"}, "ground_state": {"method": "r²SCAN", "program": "dft", "energy_above_hull_meV_per_atom": 70, "magnetic_order": "none"}, "notes_on_the_results": {"notes": ["The plasma frequency is 3.45 eV along b, 3.44 along a and 2.39 along c, with a root mean square of 3.13. On their own k-mesh, these sums have 0.39 states per eV and atom at the Fermi level.", "The resistivity times λ is 19.7 × 10⁻¹⁶ Ω m² along a, 21.3 along b and 36.1 along c, with a harmonic mean of 23.9."]}, "run_times": {"this_property": ["r²SCAN single point with band energies, 5 runs (14 atoms, 160 k-points): from 8 s (bands at 54 k-points) to 20 s (bands at 320 k-points) on 16 vCPUs (AMD EPYC), summing to 74 s.", "BoltzTraP2, band interpolation and Boltzmann transport, 3 runs (14 atoms, 6 bands): from 4 s (54 irreducible k-points) to 5 s (335 irreducible k-points) on 4 vCPUs (AMD EPYC), summing to 13 s.", "Together these used 21 vCPU-minutes."]}}